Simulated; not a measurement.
{"formula": "ScHf5P6", "space_group": "C2/m", "property": "plasma frequency and Fermi velocity", "method": {"name": "r²SCAN", "program": "The DFT code and BoltzTraP2 26.3.1", "known_error": "In our tests on 28 metals, its plasma frequencies missed the measured ones by 13% in the median and were mostly too high, most of all in the magnets Fe and FeSn, at 1.7 and 2.6 times the measured."}, "notes": ["BoltzTraP2 interpolated the bands from 16214 irreducible k-points. The sums over the Fermi surface are at 300 K, without spin–orbit coupling. The plasma frequency is Drude's, unscreened. All electrons are taken to have one mean free path λ, which isn't calculated. Correlations that make electrons heavier are left out."], "values": {"plasma_frequency_eV": 5.65, "rms_fermi_velocity_1e5_m_per_s": 7.74, "resistivity_times_mean_free_path_1e-16_ohm_m2": 12.5, "lowest_plasma_frequency_eV": 5.12, "highest_plasma_frequency_eV": 5.92, "resistivity_times_mean_free_path_along_best_axis_1e-16_ohm_m2": 11.4, "resistivity_times_mean_free_path_along_worst_axis_1e-16_ohm_m2": 14.8}, "structure": {"cell": {"a": 6.408, "b": 11.101, "c": 6.418, "beta": 109.46}, "sites": [["Sc", "2a", 0, 0, 0], ["Hf", "2d", 0, 0.5, 0.5], ["Hf", "4g", 0, 0.3336, 0], ["Hf", "4h", 0, 0.1645, 0.5], ["P", "4i", 0.2511, 0, 0.7513], ["P", "8j", 0.2491, 0.3328, 0.7486]], "relaxed_in": "r²SCAN", "starting_structure": "a calculated one from the Alexandria database"}, "ground_state": {"method": "r²SCAN", "program": "dft", "energy_above_hull_meV_per_atom": 47, "magnetic_order": "none"}, "notes_on_the_results": {"notes": ["The plasma frequency is 5.92 eV at 3° from [101], 5.88 along b and 5.12 at 2° from [10−1], with a root mean square of 5.65. On their own k-mesh, these sums have 0.37 states per eV and atom at the Fermi level.", "The resistivity times λ is 11.4 × 10⁻¹⁶ Ω m² along [101], 11.9 along b and 14.8 along [10−1], with a harmonic mean of 12.5."]}, "run_times": {"this_property": ["r²SCAN single point with band energies, 24 runs (12 atoms, 6×6×6 k-mesh): from 14 s (bands at 109 k-points) to 64 s (bands at 1,621 k-points) on 16 vCPUs (AMD EPYC), summing to 18 min.", "BoltzTraP2, band interpolation and Boltzmann transport, 4 runs (12 atoms, 6 bands): from 7 s (109 irreducible k-points) to 30 s (1,957 irreducible k-points) on 4 vCPUs (AMD EPYC), summing to 57 s.", "BoltzTraP2, band interpolation and Boltzmann transport, 2 runs (12 atoms, 6 bands): 73 s (6,105 irreducible k-points) and 16 min (16,214 irreducible k-points) on 32 vCPUs.", "Together these used 14 vCPU-hours."]}}